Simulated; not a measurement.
{"material": "amorphous SiO₂/largely crystalline HfO₂ with an oxide layer of 50% Al and 50% La", "family": "dipole layers between amorphous silica and largely crystalline hafnia", "design": {"dopant": "Al", "codopant": "La", "share": 50}, "added_cations_1e14_per_cm2": {"Al": 3.63, "La": 3.63}, "method": "Learned potentials made this structure. NEP89 quenched the two films, and PET-MAD relaxed them, and then, with every mass set to 25 u, melted the middle of the stack at 5000 K, held it at 3200 K for 4.5 ps, cooled it to 1400 K in 9 ps and then to 100 K, and relaxed it. r²SCAN at 500 eV (PAW, Γ point, dipole correction) then relaxed it for up to 12 steps, towards 0.12 eV/Å. Atoms tagged 0 stayed where the potentials put them, and those tagged 2 moved as one body. The undoped stacks' and crystalline oxides' values were calculated beforehand in the DFT code, with the same PAW files. A threshold shift is the vacuum step of a blank, which is the same stack with a layer of HfO₂, less this stack's.", "check_against_measurements": "This method missed its check: for six elements, differences between mean shifts were 0.32 V off, where 0.25 was allowed and predicting no change gives 0.44. That supports a large change's direction, and not its size. The other quantities are unchecked. Measured with Al alone, in other stacks: +40 mV for each 10¹⁴/cm² (Suarez-Segovia et al., IEEE Electron Device Letters), and +0.12 V for 0.56 nm of its oxide (Zheng et al., IEEE Transactions on Electron Devices, 2022).", "limits": "There is no silicon channel, gate metal or fixed charge, and the layer was put at the interface by hand. The potentials have no explicit long-range electrostatics. PET-MAD's energies favour large dipoles more than r²SCAN's do, so it probably exaggerates differences between layers. The slab's free faces can set its gap. The melt's height is fixed by an assumed volume for each oxide, which the added thickness mostly repeats.", "note": "This is one small glass. Its step scatters from glass to glass by 0.6 to 1.2 V, depending on the layer, so only the mean of many is a prediction. A state's shares are as the DFT code divides it among the atoms, and another division would give other shares.", "zero_of_the_shifts": "The blank only adds HfO₂ to HfO₂, which should shift nothing, yet its vacuum step lies 0.26 ± 0.05 V from that of the stack with no layer, for an unknown cause. So the zero of these shifts is unsure by about that much, and those from the blank were mostly more negative than the measured ones.", "threshold_shift_of_all_cells_V": {"mean": -0.405, "standard_error": 0.08, "cells": 128, "mean_from_the_stack_with_no_layer": -0.14}, "r2SCAN": {"vacuum_step_hafnia_less_silica_eV": -0.424, "slab_gap_eV": 3.863, "highest_filled_state_shares": {"O": 0.96, "Si": 0.0, "Hf": 0.04, "La": 0.0, "Al": 0.0}, "lowest_empty_state_shares": {"O": 0.44, "Si": 0.02, "Hf": 0.3, "La": 0.23, "Al": 0.02}, "threshold_shift_V": -1.165, "largest_force_left_eV_per_angstrom": 0.299, "dopants": {"Al": {"effective_coordination_number": 4.1, "oxygen_bond_angstrom": 1.772, "share_of_its_oxygens_on_Si": 0.53, "share_of_its_oxygens_on_Hf": 0.6}, "La": {"effective_coordination_number": 5.16, "oxygen_bond_angstrom": 2.414, "share_of_its_oxygens_on_Si": 0.5, "share_of_its_oxygens_on_Hf": 0.59}}, "Si_O_Si_bridges": 39, "oxygens_on_one_Si": 18, "O_O_bonds": 0}, "structure_from_the_learned_potentials": {"cell_angstrom": [10.5, 10.5, 29.0], "elements": "O Si O O Si O O O O O O O Si Si O O Si Si O O Si O O O O O O Si Si O Si Si O Si Si Si O Si O O O Si Si O O O O O Si Si O O Si Si O O O O O O Si O O O O Si O O O O Si O O O O Hf O O Hf O O O O O O O Hf O O O O O O Hf O O O O Hf O O O Hf Hf O O Hf Hf O O O O O O O O Hf O Hf O Hf Hf O Hf O Hf O Hf O Hf Hf O Hf O O Hf O Hf Hf O O Hf O Hf O La O O O O Al La O Al Al Al O La O O O O La O", "tags": "11101010001001110000010010011111101100010101111100010010000101001011001012222211221111222121212211221211112221111112122212222121211121212221121111111111111111111111", "positions_angstrom": [[2.03, 5.408, 10.2], [7.172, 8.956, 16.705], [0.212, 1.261, 9.918], [10.174, 3.996, 5.363], [6.454, 2.809, 14.088], [6.128, 1.006, 5.841], [5.585, 1.572, 10.258], [4.032, 7.667, 8.464], [0.287, 7.834, 7.679], [8.171, 8.088, 8.028], [9.194, 0.597, 11.816], [9.475, 1.37, 5.754], [5.433, 10.312, 6.735], [3.039, 4.234, 9.642], [9.627, 9.193, 9.999], [1.739, 9.21, 13.179], [9.619, 8.668, 8.428], [2.504, 10.096, 6.996], [2.319, 4.42, 5.741], [2.261, 8.677, 6.194], [0.765, 8.012, 6.134], [7.137, 7.0, 10.177], [1.303, 0.606, 6.624], [10.314, 9.224, 5.523], [2.035, 7.332, 15.165], [5.412, 8.695, 6.417], [7.575, 3.194, 5.665], [2.147, 6.677, 11.186], [5.375, 1.363, 11.832], [4.113, 4.586, 13.399], [7.447, 6.525, 11.715], [9.407, 0.342, 10.242], [10.234, 3.916, 9.906], [4.936, 7.294, 7.16], [4.557, 5.244, 11.997], [0.703, 2.704, 10.485], [6.409, 2.52, 7.967], [6.594, 1.3, 9.028], [6.242, 6.45, 7.607], [2.215, 2.873, 9.894], [8.523, 5.543, 8.587], [1.252, 7.818, 13.768], [10.264, 0.127, 6.408], [8.076, 1.008, 9.561], [0.707, 2.783, 12.115], [3.914, 0.973, 12.353], [8.621, 5.464, 11.92], [7.67, 7.805, 12.727], [9.132, 2.937, 6.071], [0.816, 5.0, 5.995], [6.099, 10.469, 8.218], [2.041, 7.986, 10.279], [6.217, 2.586, 6.342], [9.75, 4.507, 8.46], [3.663, 6.634, 11.822], [9.269, 3.171, 7.675], [0.504, 5.069, 7.593], [4.152, 6.164, 6.283], [0.719, 6.55, 5.431], [4.318, 9.233, 10.592], [3.755, 4.588, 6.514], [4.331, 4.366, 10.646], [2.544, 9.824, 8.589], [3.454, 4.271, 8.078], [1.204, 6.693, 12.53], [7.463, 6.754, 8.6], [6.874, 4.347, 14.41], [5.993, 2.71, 12.533], [3.888, 0.28, 6.594], [4.923, 3.544, 6.015], [3.297, 8.716, 9.496], [9.679, 10.195, 7.87], [4.282, 1.828, 17.846], [2.779, 2.342, 21.617], [0.053, 2.333, 21.812], [4.183, 7.583, 22.107], [2.811, 0.584, 23.568], [8.062, 0.585, 23.569], [5.018, 5.615, 18.408], [3.795, 9.776, 14.789], [0.047, 5.83, 21.816], [8.057, 4.084, 23.583], [4.444, 4.212, 19.762], [9.434, 0.509, 19.839], [4.197, 4.366, 16.65], [8.808, 9.975, 14.184], [9.43, 4.08, 22.108], [2.807, 4.082, 23.578], [0.372, 0.578, 23.627], [6.584, 6.556, 19.228], [2.77, 5.827, 21.62], [9.391, 7.583, 19.964], [8.02, 5.828, 21.622], [9.957, 9.317, 18.848], [8.029, 2.344, 21.622], [0.053, 9.328, 21.808], [7.871, 1.944, 14.097], [3.52, 6.795, 17.634], [1.52, 2.332, 23.2], [8.059, 7.581, 23.573], [4.246, 7.642, 19.956], [5.618, 7.588, 23.637], [9.042, 0.793, 15.892], [5.094, 5.212, 15.062], [9.257, 2.29, 17.349], [9.296, 4.088, 19.932], [4.183, 4.084, 22.107], [6.771, 2.336, 23.204], [5.299, 9.332, 21.816], [10.477, 1.996, 14.975], [1.401, 9.724, 19.396], [9.072, 6.098, 17.56], [7.237, 10.473, 16.204], [6.856, 1.033, 19.365], [9.284, 5.453, 15.158], [0.368, 7.581, 23.632], [8.42, 5.888, 19.484], [5.623, 0.584, 23.63], [9.435, 7.579, 22.104], [5.616, 4.084, 23.636], [0.332, 6.468, 16.335], [4.188, 0.586, 22.104], [2.807, 7.581, 23.575], [6.767, 5.833, 23.208], [5.304, 2.337, 21.814], [2.702, 0.652, 18.747], [5.296, 5.836, 21.821], [3.859, 8.323, 16.047], [2.777, 9.331, 21.619], [2.536, 8.021, 18.991], [0.8, 2.816, 16.692], [1.451, 2.082, 18.376], [1.519, 9.328, 23.2], [0.799, 7.581, 17.956], [8.029, 9.331, 21.62], [5.373, 2.388, 19.464], [0.365, 4.08, 23.634], [9.44, 0.58, 22.102], [6.769, 9.333, 23.202], [4.257, 0.588, 20.016], [3.212, 9.454, 17.723], [1.515, 5.828, 23.204], [6.887, 3.585, 18.861], [8.487, 2.299, 19.28], [4.841, 7.138, 14.724], [6.189, 9.176, 19.595], [1.106, 4.734, 16.582], [6.341, 5.671, 16.703], [5.312, 2.397, 15.116], [6.372, 0.162, 12.436], [4.071, 2.628, 16.314], [4.649, 8.893, 12.755], [8.018, 8.864, 18.093], [8.643, 8.245, 14.1], [7.999, 0.469, 13.001], [7.962, 5.991, 16.193], [2.49, 2.163, 15.722], [9.469, 4.0, 13.309], [10.124, 10.109, 16.977], [6.026, 5.867, 12.186], [7.808, 7.801, 15.648], [10.269, 7.704, 14.46], [2.004, 1.025, 13.622], [5.659, 8.586, 17.097]]}, "structure_after_r2SCAN": {"cell_angstrom": [10.5, 10.5, 29.0], "elements": "O Si O O Si O O O O O O O Si Si O O Si Si O O Si O O O O O O Si Si O Si Si O Si Si Si O Si O O O Si Si O O O O O Si Si O O Si Si O O O O O O Si O O O O Si O O O O Si O O O O Hf O O Hf O O O O O O O Hf O O O O O O Hf O O O O Hf O O O Hf Hf O O Hf Hf O O O O O O O O Hf O Hf O Hf Hf O Hf O Hf O Hf O Hf Hf O Hf O O Hf O Hf Hf O O Hf O Hf O La O O O O Al La O Al Al Al O La O O O O La O", "tags": "11101010001001110000010010011111101100010101111100010010000101001011001012222211221111222121212211221211112221111112122212222121211121212221121111111111111111111111", "positions_angstrom": [[1.998, 5.344, 10.133], [6.989, 8.509, 16.508], [0.211, 1.2, 9.864], [10.174, 3.996, 5.363], [6.389, 2.666, 14.154], [6.128, 1.006, 5.841], [5.604, 1.595, 10.25], [4.032, 7.667, 8.464], [0.287, 7.834, 7.679], [8.171, 8.088, 8.028], [9.13, 0.742, 11.787], [9.475, 1.37, 5.754], [5.433, 10.312, 6.735], [3.01, 4.17, 9.61], [9.593, 9.198, 10.007], [1.274, 9.105, 13.18], [9.619, 8.668, 8.428], [2.504, 10.096, 6.996], [2.319, 4.42, 5.741], [2.261, 8.677, 6.194], [0.765, 8.012, 6.134], [7.039, 6.94, 10.144], [1.303, 0.606, 6.624], [10.314, 9.224, 5.523], [1.828, 7.154, 15.037], [5.412, 8.695, 6.417], [7.575, 3.194, 5.665], [2.112, 6.599, 11.133], [5.356, 1.326, 11.813], [4.029, 4.389, 13.379], [7.339, 6.358, 11.636], [9.383, 0.349, 10.231], [10.217, 3.87, 9.897], [4.936, 7.294, 7.16], [4.468, 5.085, 12.003], [0.718, 2.644, 10.394], [6.409, 2.52, 7.967], [6.594, 1.3, 9.028], [6.242, 6.45, 7.607], [2.188, 2.797, 9.742], [8.523, 5.543, 8.587], [1.016, 7.64, 13.682], [10.264, 0.127, 6.408], [8.086, 1.016, 9.512], [0.772, 2.707, 12.015], [3.883, 0.984, 12.264], [8.546, 5.353, 11.818], [7.442, 7.674, 12.613], [9.132, 2.937, 6.071], [0.816, 5.0, 5.995], [6.099, 10.469, 8.218], [2.036, 7.931, 10.252], [6.217, 2.586, 6.342], [9.75, 4.507, 8.46], [3.614, 6.499, 11.801], [9.269, 3.171, 7.675], [0.504, 5.069, 7.593], [4.152, 6.164, 6.283], [0.719, 6.55, 5.431], [4.3, 9.177, 10.6], [3.755, 4.588, 6.514], [4.263, 4.222, 10.647], [2.544, 9.824, 8.589], [3.454, 4.271, 8.078], [1.112, 6.576, 12.41], [7.463, 6.754, 8.6], [6.714, 4.226, 14.573], [6.012, 2.641, 12.57], [3.888, 0.28, 6.594], [4.923, 3.544, 6.015], [3.277, 8.694, 9.492], [9.679, 10.195, 7.87], [4.091, 1.367, 17.707], [2.571, 1.774, 21.39], [-0.154, 1.766, 21.585], [3.975, 7.015, 21.88], [2.604, 0.017, 23.341], [7.855, 0.018, 23.341], [4.739, 5.31, 18.406], [3.735, 9.485, 14.46], [-0.161, 5.262, 21.589], [7.849, 3.516, 23.356], [4.281, 3.702, 19.606], [9.243, -0.017, 19.648], [3.937, 3.989, 16.697], [8.721, 9.702, 13.981], [9.222, 3.513, 21.88], [2.599, 3.514, 23.35], [0.165, 0.011, 23.4], [6.388, 6.14, 19.152], [2.563, 5.26, 21.393], [9.17, 7.008, 19.738], [7.813, 5.26, 21.395], [9.757, 8.776, 18.681], [7.822, 1.776, 21.394], [-0.154, 8.76, 21.581], [7.774, 1.764, 14.146], [3.336, 6.474, 17.283], [1.313, 1.765, 22.972], [7.852, 7.013, 23.346], [3.966, 6.966, 19.673], [5.411, 7.02, 23.41], [8.956, 0.373, 15.785], [4.763, 4.989, 15.164], [9.14, 1.868, 17.185], [9.141, 3.564, 19.729], [3.975, 3.517, 21.88], [6.564, 1.768, 22.977], [5.092, 8.765, 21.588], [10.388, 1.553, 14.832], [1.2, 9.271, 19.206], [8.796, 5.558, 17.281], [7.137, 10.009, 15.959], [6.7, 0.536, 19.097], [9.144, 4.998, 14.909], [0.161, 7.014, 23.405], [8.185, 5.331, 19.234], [5.415, 0.017, 23.402], [9.227, 7.011, 21.877], [5.408, 3.516, 23.409], [0.044, 6.057, 16.129], [3.981, 0.018, 21.876], [2.6, 7.013, 23.347], [6.559, 5.266, 22.98], [5.096, 1.769, 21.587], [2.478, 0.246, 18.647], [5.089, 5.268, 21.594], [3.653, 8.096, 15.819], [2.57, 8.764, 21.392], [2.313, 7.6, 18.678], [0.667, 2.473, 16.488], [1.28, 1.682, 18.157], [1.312, 8.761, 22.972], [0.553, 7.108, 17.803], [7.822, 8.764, 21.393], [5.235, 1.902, 19.277], [0.158, 3.512, 23.406], [9.232, 0.013, 21.875], [6.562, 8.765, 22.974], [4.116, 0.05, 19.807], [2.95, 9.129, 17.486], [1.308, 5.26, 22.976], [6.764, 3.112, 18.716], [8.346, 1.796, 19.09], [4.687, 6.877, 14.602], [6.03, 8.723, 19.388], [0.961, 4.397, 16.304], [6.079, 5.403, 16.679], [5.223, 2.183, 15.107], [6.352, 0.089, 12.335], [3.913, 2.283, 16.253], [4.895, 8.61, 12.655], [7.841, 8.372, 17.886], [8.465, 7.986, 13.985], [7.954, 0.366, 12.959], [7.662, 5.405, 15.866], [2.377, 1.869, 15.555], [9.397, 3.675, 13.02], [9.957, 9.604, 16.829], [5.956, 5.664, 12.117], [7.577, 7.369, 15.422], [10.034, 7.317, 14.315], [1.955, 0.762, 13.456], [5.452, 8.284, 16.926]]}, "run_times": ["melt and quench of 2 cells with the learned potential PET-MAD, 64 runs (164 atoms): 2,289 to 4,539 s each on 4 vCPUs (AMD EPYC, Intel Xeon).", "r²SCAN relaxation, 128 runs (164 atoms): 127 to 995 s each on 16 vCPUs (AMD EPYC, Intel Xeon).", "HSE06 single point, 4 runs (164 atoms): 463 to 758 s each on 16 vCPUs (AMD EPYC)."]}